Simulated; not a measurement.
{"formula": "NaSr2YF8", "space_group": "I-4m2", "property": "relaxed structure and formation energy", "method": {"name": "r²SCAN", "program": "dft", "known_error": "On oxides and halides in our tests, it missed measured formation enthalpies by 0.07 eV per atom and volumes by 1% on average. Its competing phases and elements may have used any of our builds. Put on one zero, their energies agreed within 0.13 meV per atom in nine of ten, but about one magnetic run in fifty ended in another state."}, "notes": ["A learned potential took the relaxation's first steps, and DFT finished it. No distortion of lower symmetry was looked for, except any that an order of spins or orbitals brings, so the crystal may be unstable against one.", "The hull is built from a list of measured and predicted phases of these elements, in the same method. Most of those were relaxed by a learned potential and then loosely by DFT, which in a few left the potential's cell as it was.", "In our tests the cohesive energies of 22 transition metals missed by 0.4 eV per atom on average, and a compound carries its elements' errors in proportion.", "A label such as Sr1 counts that element's sites, in the structure's order.", "The formation energy is relative to bcc Na, fcc Sr (ferromagnetic in r²SCAN, unlike the real metal; the moments lower that metal by about 8 meV per Sr atom), hcp Y (ferromagnetic in r²SCAN, unlike the real metal; the moments lower that metal by about 40 meV per Y atom) and F₂ molecules.", "Our list of phases has no other structure of this formula, so none was compared.", "The gap of a halide in r²SCAN is typically 25 to 35% too narrow, by our tests."], "structure": {"cell": {"a": 5.613, "c": 11.229}, "sites": [["Na", "2a", 0, 0, 0], ["Sr", "2b", 0, 0, 0.5], ["Sr", "2c", 0, 0.5, 0.25], ["Y", "2d", 0, 0.5, 0.75], ["F", "16j", 0.2363, 0.2641, 0.6316]], "relaxed_in": "r²SCAN", "before_relaxation": {"source": "a calculated one from the Alexandria database", "space_group": "I-4m2", "cell": {"a": 5.68, "c": 11.401}, "sites": [["Na", "2a", 0, 0, 0], ["Sr", "2b", 0, 0, 0.5], ["Sr", "2c", 0, 0.5, 0.25], ["Y", "2d", 0, 0.5, 0.75], ["F", "16j", 0.2356, 0.2634, 0.6319]]}}, "values": {"formation_energy_eV_per_atom": -4.104, "energy_above_hull_meV_per_atom": 21, "cohesive_energy_eV_per_atom": 5.42, "band_gap_eV": 7.56, "gap_is_direct": false, "least_direct_gap_eV": 7.6, "density_g_per_cm3": 4.12, "volume_Å3_per_atom": 14.74, "magnetic_order": "none", "dimensions_of_bonding": 3, "is_polar": false, "nearest_neighbours_Å": {"Y–F": 2.3, "Na–F": 2.47, "Sr–F": 2.48}, "neighbours": {"Na": "8 F at 2.47 Å [NaF₈ cube]", "Sr1": "8 F at 2.48 Å [SrF₈ cube]", "Sr2": "8 F at 2.48 Å [SrF₈ cube]", "Y": "8 F at 2.30 Å [YF₈ cube]", "F": "1 Y at 2.30 Å, 1 Na at 2.47 Å and 2 Sr at 2.48 Å"}, "shortest_distances_of_other_pairs_Å": {"Na–Sr": 3.97, "Sr–Y": 3.97, "Na–Y": 3.97, "Sr–Sr": 3.97}, "lowest_mixture_of_other_formulas": [{"formula": "SrF2", "space_group": "Fm-3m", "share_of_atoms": 0.5, "formation_energy_eV_per_atom": -4.24, "structure_is_from": "the Materials Project"}, {"formula": "NaYF4", "space_group": "P3", "share_of_atoms": 0.5, "formation_energy_eV_per_atom": -4.011, "structure_is_from": "the Materials Project"}], "energy_above_that_mixture_meV_per_atom": 21}, "notes_on_the_results": {"notes": ["Through its 8 F, Na shares edges with 8 Sr and 4 Y. Through its 8 F, each Sr shares edges with 4 Na, 4 Sr and 4 Y. Through its 8 F, Y shares edges with 4 Na and 8 Sr.", "No moments survive from a start with parallel spins.", "The band gap is indirect, from the zone-boundary point k = (0, 0, 1) to Γ. The least direct gap lies at Γ. Here k is in the reciprocal axes of the conventional cell."]}, "run_times": {"relaxation_and_ground_state": ["The learned potential PET-MAD, first guess at the structure, which DFT may not use (12 atoms): 14 s on 4 vCPUs (AMD EPYC).", "r²SCAN single point, 2 runs (12 atoms): 12 s (245 k-points) and 23 s (75 k-points, spin-polarised) on 4 vCPUs (Intel Xeon).", "r²SCAN relaxation (12 atoms, 75 k-points, 4 steps): 26 s on 4 vCPUs (Intel Xeon).", "r²SCAN single point with band energies, 2 runs (12 atoms, 75 k-points): 9 s (bands at 11 k-points) and 21 s (bands at 39 k-points) on 4 vCPUs (Intel Xeon).", "Together these used 7.0 vCPU-minutes."]}}